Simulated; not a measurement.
{"formula": "NbNi6Cu", "space_group": "P-6m2", "property": "magnetic ground state among collinear orders", "method": {"name": "r²SCAN", "program": "dft", "known_error": "On metals of V to Ni other than oxides and halides in our tests, it told rightly whether a magnet has a net moment or is an antiferromagnet in 82 of 96, made strong magnets' net moments 14% too large on average, and gave moments to 13 of 22 that have no magnetic order. Its competing phases and elements may have used any of our builds. Put on one zero, their energies agreed within 0.13 meV per atom in nine of ten, but about one magnetic run in fifty ended in another state."}, "structure": {"cell": {"a": 5.084, "c": 4.066}, "sites": [["Nb", "1a", 0, 0, 0], ["Ni", "3j", 0.4998, 0.5002, 0], ["Ni", "3k", 0.8272, 0.1728, 0.5], ["Cu", "1d", "1/3", "2/3", 0.5]], "relaxed_in": "r²SCAN", "starting_structure": "a calculated one from the Alexandria database"}, "values": {"magnetic_order": "none", "kind_of_order_is_decided_in_this_method": true, "net_moment_μB_per_formula_unit": 0.0}, "ground_state": {"method": "r²SCAN", "program": "dft", "energy_above_hull_meV_per_atom": 77}, "notes_on_the_results": {"notes": ["No lower state came from starting with parallel or opposed spins."]}}